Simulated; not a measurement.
{"formula": "SrCa5P4", "space_group": "C2/m", "property": "orbital make-up of the electronic states", "method": {"name": "r²SCAN+rVV10, with Löwdin's projections of the states", "program": "our DFT code", "known_error": "In our tests on 61 crystals, our DFT code and VASP agreed within 0.05 eV on a centre and 1 point on a share nine times in ten, but another choice of orbitals often changes a share by 10 to 60% of itself, and typically moves a centre by 0.1 eV, or by 0.3 for an early metal's d and 0.7 for a metal's p."}, "notes": ["Our DFT code projects the states on free atoms' orbitals, made orthogonal by Löwdin's method, and our own script averages over energy, so counts and shares are approximate.", "A shell's centre is the mean energy of the middle 80% of its filled states, over all its element's atoms, and its marks are the means around their 10% and 90% points. Its count includes its share of the bonds, so a formally empty shell has one too.", "Energies are from the valence-band top, and states are counted down to −17 eV. A shell may have gaps between its marks, so its centre is a mean and needn't be a level. Weight in a distant band can pull a mark far out, and the centre too.", "The shares of the highest filled and the lowest empty state are means over any states that are degenerate with them. Those within 0.3 eV can differ, since a flatter band nearby can outweigh that state.", "The rest of the states lies in shells that aren't named, such as most elements' outer s, or in no orbital, as between the atoms. Most metals' empty p shells aren't projected on, so their neighbours' counts and shares take in part of that weight.", "The empty d shells of Sr and Ca are projected on for the shares, and not for the counts.", "The d shells of Sr and Ca are wide enough to take in part of the neighbours' states, so their weight in the filled states can be too high."], "caution": "The crystal's structure or ground state is in some doubt; see the notes after the results.", "values": {"filled_shells": {"P 3p": {"electrons_per_atom": 5.0, "centre_eV": -1.91, "lower_mark_eV": -2.9, "upper_mark_eV": -0.9}}, "shares_within_0.3_eV_of_the_valence_band_top_percent": {"P 3p": 75, "Ca 3d": 15, "Sr 4d": 3, "the rest": 7}, "shares_within_0.3_eV_of_the_conduction_band_bottom_percent": {"Ca 3d": 71, "Sr 4d": 12, "P 3p": 5, "the rest": 12}, "shares_of_the_highest_filled_state_percent": {"P 3p": 81, "Ca 3d": 14, "the rest": 6}, "shares_of_the_lowest_empty_state_percent": {"Ca 3d": 71, "Sr 4d": 12, "P 3p": 3, "the rest": 14}}, "structure": {"cell": {"a": 16.436, "b": 4.583, "c": 7.246, "beta": 95.22}, "sites": [["Sr", "2a", 0, 0, 0], ["Ca", "2c", 0, 0, 0.5], ["Ca", "4i", 0.3286, 0, 0.0065], ["Ca", "4i", 0.341, 0, 0.5245], ["P", "4i", 0.1909, 0, 0.2435], ["P", "4i", 0.463, 0, 0.2608]], "relaxed_in": "r²SCAN+rVV10", "starting_structure": "a calculated one from the Alexandria database"}, "ground_state": {"method": "r²SCAN+rVV10", "program": "our DFT code", "energy_above_hull_meV_per_atom": 85, "magnetic_order": "none"}, "notes_on_the_results": {"notes": ["The remaining notes are on the crystal's structure and ground state.", "At its size, the gap in r²SCAN+rVV10 is typically 20 to 40% too narrow, by our tests, and can be under half the real one."]}, "run_times": {"this_property": ["Our DFT code, r²SCAN+rVV10 single point with density of states, 2 runs (10 atoms, 196 k-points, 1,352-point k-mesh for the density of states): 41 to 48 s each on 16 vCPUs (AMD EPYC).", "Of these, the runs added for the analysis of the shells (methods run: r²SCAN+rVV10) used 11 vCPU-minutes.", "Of these, the runs added for the analysis of the band edges (methods run: r²SCAN+rVV10) used 13 vCPU-minutes.", "A calculation may also rest on runs that weren't added for it."]}}